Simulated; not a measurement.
{"series": "Hf(cyclo[CCHCHCHCH])(CH3)2(Cp)* → Hf(CH3)2(Cp)* + cyclo[CCHCHCHCH]* (Cp is cyclopentadienyl, C5H5), on the clean faces of conductors", "what_changes": "the face", "about": "These values are gathered from the members' own records, and the series may have further members that aren't given here. A pair of members is compared in the methods that have both. The methods disagree on it if two put it in opposite orders, each by more than any stated margin, and it's otherwise too close to tell if one is within that margin. Signs are counted likewise. A percentage is null where the mean size is within the margin. Agreement between methods doesn't show that they're right.", "quantities": [{"quantity": "the reaction's energy, in eV", "methods_and_checks": ["Plane-wave PAW DFT. rev-vdW-DF2 made the structures and vibrations, from starts that learned potentials proposed, and r²SCAN+rVV10, optB88-vdW and RPBE are single points on those structures. optB88-vdW is close kin to rev-vdW-DF2, so their agreement shows little, and RPBE has no dispersion, so it binds large fragments too weakly. A star marks what is adsorbed. Each fragment is alone in its cell on a clean face, where a film that grows is crowded and rough. Energies are electronic, with no zero-point energy unless they say so. Against 9 binding energies of H, O and small molecules on Ru, Rh and Ir, derived from measurements, the mean absolute error was 0.33 eV (29% of the mean size) in rev-vdW-DF2, 0.49 (43%) in r²SCAN+rVV10, 0.33 (29%) in optB88-vdW and 0.29 (25%) in RPBE. In rev-vdW-DF2, all of them were too strong. RPBE's error is mostly that of NH₃ and two alkanes, which it binds too weakly or not at all. In rev-vdW-DF2, 7 differences between them of over 0.2 eV (0.61 on average) were 25% off, and 100% had the right sign. So rev-vdW-DF2 missed our pass mark (0.2 eV and 25%, with differences under 50% off and 85% right in sign). Trends between faces are barely tested. No measured case had a halogen, a precursor or a large ligand, or was on Mo or a compound. In all 26 whole reactions that were checked against tabulated enthalpies (of metal halides, carbonyls and RuO₄), all four methods put the way from the gaseous precursor to the film too far uphill, by a mean 1.6 to 1.9 eV a molecule (47% to 57% of the mean size). Their spread doesn't show this error, and how it's shared among the steps is unknown."], "members": [{"member": "HfN(100)", "rev-vdW-DF2": 0.36, "r²SCAN+rVV10": 0.31, "optB88-vdW": 0.35, "RPBE": 0.12}, {"member": "HfSi(210)", "note": "Hf(cyclo[CCHCHCHCH])(CH3)2(Cp)* has a ring that lies on the slab, and holds its Hf by only one carbon, so it's well on the way to splitting.", "rev-vdW-DF2": -0.68, "r²SCAN+rVV10": -0.71, "optB88-vdW": -0.67, "RPBE": -0.85}], "agreement": {"margin": 0.05, "all methods but RPBE": {"on_each_member's_sign": {"agree": 2, "disagree": 0}, "on_each_pair's_order": {"agree": 1, "disagree": 0}}, "all methods": {"on_each_member's_sign": {"agree": 2, "disagree": 0}, "on_each_pair's_order": {"agree": 1, "disagree": 0}}, "r²SCAN+rVV10 against rev-vdW-DF2": {"on_each_member's_sign": {"agree": 2, "disagree": 0}, "on_each_pair's_order": {"agree": 1, "disagree": 0}, "mean_difference": -0.04, "mean_absolute_difference_as_percent_of_the_mean_size": 7.7, "mean_absolute_difference_in_changes_between_members_as_percent_of_their_mean_size": 1.9}, "optB88-vdW against rev-vdW-DF2": {"on_each_member's_sign": {"agree": 2, "disagree": 0}, "on_each_pair's_order": {"agree": 1, "disagree": 0}, "mean_difference": 0.0, "mean_absolute_difference_as_percent_of_the_mean_size": 1.9, "mean_absolute_difference_in_changes_between_members_as_percent_of_their_mean_size": 1.9}, "RPBE against rev-vdW-DF2": {"on_each_member's_sign": {"agree": 2, "disagree": 0}, "on_each_pair's_order": {"agree": 1, "disagree": 0}, "mean_difference": -0.205, "mean_absolute_difference_as_percent_of_the_mean_size": 39.4, "mean_absolute_difference_in_changes_between_members_as_percent_of_their_mean_size": 6.7}}}, {"quantity": "the barrier, as the rise from the reactants to the highest of them, the top and the products, in eV", "methods_and_checks": ["Plane-wave PAW DFT. rev-vdW-DF2 made the structures and vibrations, from starts that learned potentials proposed, and r²SCAN+rVV10, optB88-vdW and RPBE are single points on those structures. optB88-vdW is close kin to rev-vdW-DF2, so their agreement shows little, and RPBE has no dispersion, so it binds large fragments too weakly. A star marks what is adsorbed. Each fragment is alone in its cell on a clean face, where a film that grows is crowded and rough. Energies are electronic, with no zero-point energy unless they say so. Against 15 barriers of small molecules on Ru, Rh, Ir and NiAl, derived from measurements (three are those of functionals that match molecular beams, one of them RPBE), the mean absolute error was 0.41 eV (46% of the mean size) in rev-vdW-DF2, 0.50 (55%) in r²SCAN+rVV10, 0.35 (39%) in optB88-vdW and 0.16 (18%) in RPBE. On average rev-vdW-DF2 put the 7 from the gas 0.56 eV (77%) too low, the 5 splittings on the surface 0.29 eV (31%) too low and the 3 recombinations 0.28 eV (22%) too high. In rev-vdW-DF2, 29 differences between them of over 0.2 eV (0.87 on average) were 58% off, and 86% had the right sign. So rev-vdW-DF2 missed our pass mark (0.2 eV and 25%, with differences under 50% off and 85% right in sign). RPBE met it. Trends between faces are barely tested. No measured case had a halogen, a precursor or a large ligand, or was on Mo or a silicide. In all 26 whole reactions that were checked against tabulated enthalpies (of metal halides, carbonyls and RuO₄), all four methods put the way from the gaseous precursor to the film too far uphill, by a mean 1.6 to 1.9 eV a molecule (47% to 57% of the mean size). Their spread doesn't show this error, and how it's shared among the steps is unknown."], "members": [{"member": "HfN(100)", "rev-vdW-DF2": 2.39, "r²SCAN+rVV10": 2.56, "optB88-vdW": 2.37, "RPBE": 1.93}, {"member": "HfSi(210)", "note": "Hf(cyclo[CCHCHCHCH])(CH3)2(Cp)* has a ring that lies on the slab, and holds its Hf by only one carbon, so it's well on the way to splitting.", "rev-vdW-DF2": 0.97, "r²SCAN+rVV10": 1.01, "optB88-vdW": 0.91, "RPBE": 0.6}], "agreement": {"margin": 0.05, "all methods but RPBE": {"on_each_member's_sign": {"agree": 2, "disagree": 0}, "on_each_pair's_order": {"agree": 1, "disagree": 0}}, "all methods": {"on_each_member's_sign": {"agree": 2, "disagree": 0}, "on_each_pair's_order": {"agree": 1, "disagree": 0}}, "r²SCAN+rVV10 against rev-vdW-DF2": {"on_each_member's_sign": {"agree": 2, "disagree": 0}, "on_each_pair's_order": {"agree": 1, "disagree": 0}, "mean_difference": 0.105, "mean_absolute_difference_as_percent_of_the_mean_size": 6.2, "mean_absolute_difference_in_changes_between_members_as_percent_of_their_mean_size": 9.2}, "optB88-vdW against rev-vdW-DF2": {"on_each_member's_sign": {"agree": 2, "disagree": 0}, "on_each_pair's_order": {"agree": 1, "disagree": 0}, "mean_difference": -0.04, "mean_absolute_difference_as_percent_of_the_mean_size": 2.4, "mean_absolute_difference_in_changes_between_members_as_percent_of_their_mean_size": 2.8}, "RPBE against rev-vdW-DF2": {"on_each_member's_sign": {"agree": 2, "disagree": 0}, "on_each_pair's_order": {"agree": 1, "disagree": 0}, "mean_difference": -0.415, "mean_absolute_difference_as_percent_of_the_mean_size": 24.7, "mean_absolute_difference_in_changes_between_members_as_percent_of_their_mean_size": 6.3}}}]}